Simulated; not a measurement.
{"formula": "Cu2MgSnTe4", "space_group": "I-4", "property": "point defect", "of": {"defect": "Mg vacancy"}, "method": {"name": "HSE06 supercell at one k-point, with the atoms held where r²SCAN+rVV10 left them after a search in PBEsol, and corrected for its size", "program": "VASP 6.6.1, with our DFT code for the band gap and the permittivities, and pydefect 0.10.1 for the correction"}, "notes": ["At a charge of 0 or above, the vacancy's holes can bond the anions around it in many ways. So further starting structures brought those anions together, or moved one towards the empty site. The most promising new structures, if any, were also relaxed in r²SCAN+rVV10, and count where it finds them clearly lower. A still lower one isn't ruled out.", "The remaining notes are on the crystal's structure and ground state.", "The ground state's two gaps alone don't show whether spin–orbit coupling has inverted the bands.", "r²SCAN+rVV10 puts Cu's and Ag's filled d levels too high, so such a compound's gap is typically 0.6 to 1.1 eV too narrow, and can close.", "With spin–orbit coupling a gap in r²SCAN+rVV10 is usually too narrow, unless the bands are inverted, so it needn't be nearer the real one than the gap without."], "caution": "Some of these results are doubtful; see the notes after them.", "structure": {"cell": {"a": 6.178, "c": 12.358}, "sites": [["Cu", "2a", 0, 0, 0], ["Cu", "2c", 0, 0.5, 0.25], ["Mg", "2b", 0, 0, 0.5], ["Sn", "2d", 0, 0.5, 0.75], ["Te", "8g", 0.2196, 0.2509, 0.1233]], "relaxed_in": "r²SCAN+rVV10", "starting_structure": "a calculated one from the Open Quantum Materials Database"}, "values": {"host_band_gap_eV": 0.71, "further_charges_may_be_stable": true}, "ground_state": {"method": "r²SCAN+rVV10", "program": "our DFT code", "energy_above_hull_meV_per_atom": 30, "magnetic_order": "none"}, "notes_on_the_results": {"notes": ["Charges from +2 to −2 were calculated, in a supercell of 48 atoms whose images lie 11.6 Å apart. There, at one mean-value k-point, away from Γ, VASP relaxed 25 defect structures with PBEsol, and then, with r²SCAN+rVV10, the best at each charge that the defect held. A relaxation stops, often at its first step in the second functional, once it is predicted to gain under 4 meV more in the first or 8 meV in the second, and that gain is counted. One that runs out of steps may have up to 50 meV left. The size correction (after Kumagai and Oba) uses a static permittivity of 11.8 to 12.0 by axis, from our DFT code's perturbation theory with r²SCAN. That functional gives this crystal a direct gap of only 0.30 eV, so the permittivity is a rough one, from a coarse k-mesh that avoids the points of high symmetry.", "VASP then ran HSE06 on five of the defect's structures and on the perfect cell, with the atoms held. Those are the states that were stable in r²SCAN or might become so, and the hybrid hasn't tested any other charge. The valence-band top is the perfect cell's highest level, moved by r²SCAN's step from its k-point to the true top, and the gap of 0.7 eV is HSE06's by our DFT code. These values leave out spin–orbit coupling, which narrows the ground state's gap by 0.15 eV.", "A carrier is widely spread in the hybrid. In so small a cell its exchange with itself and the size correction then make its level too deep, so that isn't settled. In our tests such acceptors came out 0.15 to 0.35 eV deeper than measured.", "As the Fermi level rises through the gap, the defect's charge goes from 0 to −1, then −2. (0/−1) isn't settled: at a charge of 0, a further hole may well be held like the one before it, but this method can't show by how much. (−1/−2) isn't settled, and came out 0.39 eV above the valence-band top and 0.32 eV below the conduction-band bottom. It isn't known whether the defect can turn positive.", "Counting from the valence-band top, the study from r²SCAN+rVV10's energies, in the same gap, has (0/−1) not settled; (−1/−2) at 0.21 eV.", "At a charge of −2, its 4 nearest Te (at first 2.77 Å away) move about 0.3 Å inwards. At a charge of −1, with one unpaired electron and 39% of the atoms' spin on two Te and one Cu, its 4 nearest Te (at first 2.77 Å away) move about 0.25 Å inwards.", "At a charge of −1 a carrier has a wide orbital, which in so small a cell gains up to 0.09 eV too much by exchange with itself, so it may be bound that much less.", "These further numbers aren't settled. By HSE06's own states, at +2, +1, 0, −1 and −2, (0/−1) lies 0.00 eV inside the valence band. The energy of so spread a hole depends on the cell. At its one k-point, the perfect crystal's highest filled level lies 0.30 eV below the valence-band top, and the hole gains up to 0.09 eV by exchange with itself.", "The study in r²SCAN has these doubts, which the hybrid hasn't tested. With the Fermi level at the conduction-band bottom, Cu on Mg's site and a distant vacancy of Cu together cost 0.6 eV less, so there this vacancy may turn into such a pair."], "on_the_method": {"known_error": "This sort of defect wasn't checked systematically, but donors' levels deeper than 0.1 eV were 0.3 eV from measured ones on average, and anion vacancies' 0.5 eV."}}, "run_times": {"this_property": ["Our DFT code, r²SCAN single point, 2 runs (8 atoms): 8 s (36 k-points) and 13 s (144 k-points) on 4 vCPUs (AMD EPYC).", "Our DFT code, r²SCAN single point with band energies, 3 runs (8 atoms, 5×5×5 k-mesh): from 11 s (bands at 3 k-points) to 29 s (bands at 80 k-points) on 4 vCPUs (AMD EPYC), summing to 53 s.", "Our DFT code, HSE06 single point with band energies, 2 runs (8 atoms, 75 k-points): 70 s (bands at 3 k-points) and 91 s (bands at 2 k-points) on 16 vCPUs.", "Our DFT code, HSE06 single point (8 atoms, 75 k-points): 54 s on 16 vCPUs (Intel Xeon).", "Our DFT code, r²SCAN single point with band energies (8 atoms, 75 k-points, bands at 4 k-points): 14 s on 4 vCPUs (Intel Xeon).", "Our DFT code, r²SCAN DFPT permittivity and Born charges with their ground state (8 atoms, 32 k-points): 14 min on 4 vCPUs (Intel Xeon).", "Our DFT code, r²SCAN DFPT Γ-point phonons with their ground state (8 atoms, 32 k-points): 14 min on 16 vCPUs (Intel Xeon).", "pydefect, finite-size charge corrections, 27 runs: 2 to 4 s each on 4 vCPUs, summing to 67 s.", "Its runs, timed or not, include those on the perfect crystal, and the semilocal search for the defect's structures."]}}